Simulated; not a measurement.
{"property": "binding of a point defect to a dislocation", "host": "AlAs", "host_structure": "zinc-blende", "dislocation": "perfect 60° dislocation", "burgers_vector": "1/2⟨110⟩, 4.02 Å long", "line": "⟨110⟩", "glide_plane": "{111}", "core": "As core", "form": "glide set, with a 5/7 ring and a single period (rings as seen along the line)", "defect": "Ti in place of Al", "series": ["Substitutes for Al, and its vacancy, at the perfect 60° dislocation (As core) in AlAs, by defect", "Ti in place of Al at the dislocations of AlAs, by dislocation"], "definition": "The defect's energy in the perfect crystal less that at its best place found at the core, each over the same cell without it, so that a positive value means attraction. The defect is defined by the atoms added and removed, and may take any shape. The main value has the Fermi level at the middle of each method's own gap, and on each side the charge that HSE06 makes stable there, among those found. The cores' own bands keep their filling.", "cell": "A periodic cell of 576 atoms, 16.1 Å long along the line, has two straight dislocations of opposite sign. Each lies 20 Å from the nearest other, and the cell was strained to cancel its mean stress, except along the line. They were begun undissociated, and the cell is too small for widely split partials. The two cores are chemically unlike, and can carry opposite charges, which shifts each one's electrostatic potential. One dislocation takes the defect.", "method": "Plane-wave PAW DFT in our DFT code, at 0 K, with no vibrations or spin–orbit coupling. Every run has a cutoff of 330 eV (the middle of its fade, and below the program's default for many elements), with our DFT code's larger frozen core for As, and Gaussian smearing of 0.01 eV. r²SCAN relaxed the structures, at its own lattice. The values in HSE06 and a dielectric-dependent r²SCAN hybrid (12.1% exact exchange, which is 1/ε∞ in r²SCAN) are single points on those. Each supercell's energy follows our DFT code's search for lower electronic states, magnetic ones included. The reference is a perfect supercell of 576 atoms with the same length along the line. Forces are under 0.02 eV/Å, at the k-point (¼, ¼, ¼). Charged cells have Kumagai and Oba's correction, with r²SCAN's static permittivity (a mean of 10.3), and the two cells are aligned by the potential at the atoms farthest from the cores. A charge counts only where our own test finds its carriers bound to the defect, and not spread through the cell or along a core. A carrier that only a hybrid's own relaxation would trap is missed.", "search": "At the core the learned potential PET-MAD made 55 relaxations, from unlike sites and from random leaps. At each charge of the main search another learned potential relaxed 35 starts. DFT relaxed 21 structures: the lowest of those and some sites picked for their strain or bonding, and at other charges its own lowest and some with a bond opened. The perfect crystal was searched likewise, with 3 in DFT.", "known_errors": "This kind of calculation missed its small check against measurements. In Si, r²SCAN binds neutral O 44% and neutral B 90% more strongly than measured, and neutral Au 53% more weakly, though measurements average over sites. A weaker check of sites, mostly against images of nitride alloys, passed with 9 of 10: in eight cases in GaN, AlN and diamond (four from one experiment) r²SCAN puts the solute on the observed side of the core, as its size alone would, and in GaN it picks the dislocation that gathers more Al, but not the one that gathers more Mg. Binding energies in other hosts, and the charge levels, are unchecked. In 15 repeats, a cell with 1.8 times the atoms changed r²SCAN's binding by 0.025 eV (3%) on average, and by up to 0.08 eV (20%) for a charged dopant in GaAs. In 5, a longer line changed it by 0.016 eV (1%) on average. In 29 random cases, two searches from different seeds, one twice as wide and neither with exchanges of atoms, gave main values within 0.05 eV in 25. For a vacancy and an interstitial in SiC they differed by 0.6 and 0.7 eV (19 and 66%). In 6 cases the energy at some charge differed by over 0.1 eV, so the other charges and the levels are less sure. On 67 bindings in 14 semiconductors, r²SCAN in VASP differed by 0.024 eV (2%) on average, and at most by 0.18 eV (43%), for Cu in InP. That leaves out five in which VASP ended in another spin state, and those in which it gave no value. In 58 tests of r²SCAN, PBEsol and RPBE on small cells, these settings gave forces within 0.5% of those at 600 eV with the default cores.", "charge": {"at_the_core": 0, "in_the_perfect_crystal": 0}, "binding_energy_eV": {"r²SCAN": 0.83, "HSE06": 0.79, "dielectric-dependent r²SCAN hybrid": 0.81}, "agreement": "All find attraction. They span 0.04 eV, or 5% of their mean size.", "by_charge": {"+3": {"r²SCAN at the core": "5 As at 2.46–2.70 Å, 0.0 μB, but not stable while the clean core is neutral, so the core itself may hold these carriers", "r²SCAN in the perfect crystal": "not calculated"}, "+2": {"r²SCAN at the core": "5 As at 2.56–2.70 Å, 1.0 μB", "r²SCAN in the perfect crystal": "not calculated"}, "+1": {"r²SCAN at the core": "5 As at 2.44–2.70 Å, 0.0 μB", "r²SCAN in the perfect crystal": "4 As at 2.47–2.48 Å, 0.0 μB", "binding_eV": {"r²SCAN": 1.03, "HSE06": 1.05}}, "0": {"r²SCAN at the core": "5 As at 2.45–2.73 Å, 1.0 μB", "r²SCAN in the perfect crystal": "4 As at 2.52 Å, 1.0 μB", "binding_eV": {"r²SCAN": 0.83, "HSE06": 0.79}}, "−1": {"r²SCAN at the core": "leaves electrons in a band", "r²SCAN in the perfect crystal": "4 As at 2.55 Å, 2.0 μB"}}, "charge_levels": {"about": "Transitions between the charges that count, in eV above the perfect crystal's valence edge, so with no shallow, hydrogen-like ones. HSE06 has only the charges that r²SCAN makes stable, or nearly so, in or near its gap, at the core or in the crystal. The core's are given only within the window in which the clean core stays neutral, as judged by the clean array's bands and by opening or forming a bond to trap two carriers, with like trials of one. Here it's narrowed by a deeper trap, which separate runs found by relaxing a guest's charged form without the guest.", "r²SCAN": {"crystal's_gap": 1.81, "in_the_perfect_crystal": {"+1/0": 0.75, "0/−1": 1.54}, "window": [0.59, 1.35], "at_the_core": {"+1/0": 0.95}, "binding_eV_with_the_Fermi_level_at_the_window's_ends": [1.03, 0.83]}, "HSE06": {"crystal's_gap": 2.09, "in_the_perfect_crystal": {"+1/0": 0.65, "0/−1": 1.69}, "window": [0.83, 1.65], "at_the_core": {"+2/0": 1.0}, "binding_eV_with_the_Fermi_level_at_the_window's_ends": [1.12, 0.79]}}, "by_place": {"about": "r²SCAN's binding at each unlike place that it relaxed, with the charge 0 there and in the perfect crystal.", "columns": ["x from the core's middle (Å)", "y", "the clean site's volume (% over the crystal's)", "nearest atoms", "binding (eV)"], "rows": [[-1.9, 0.7, -3.4, "5 As at 2.45–2.73 Å", 0.83], [1.5, 0.7, 0.1, "5 As at 2.43–2.74 Å", 0.66], [0.9, 3.8, 9.2, "4 As at 2.55–2.64 Å", 0.43], [2.8, 0.8, 0.1, "4 As at 2.40–2.62 Å", 0.42], [1.4, -2.4, -6.2, "4 As at 2.47–2.53 Å", 0.25], [-8.4, 10.8, 0.1, "4 As at 2.51–2.52 Å", 0.03, "between the dislocations"]]}, "structures_in_r²SCAN": {"about": "Of the main states. Atoms are given in Å from the guest, with z along the line, and at the core y normal to {111}. The crystal's nearest neighbours are 2.46 Å apart. A Löwdin charge depends on its basis, and suits only a comparison of the two places.", "clean_core": {"period_ang": 4.02, "in_8.03_ang_of_line": {"rings_of_3_4_5_or_7_atoms": {"5": 2, "7": 6}, "atoms_without_their_four_usual_neighbours": {"As bonded to 2 Al and 1 As": 2, "As bonded to 3 Al and 1 As": 2}}, "shortest_and_longest_bonds_ang": {"Al–As": [2.38, 2.6], "As–As": [2.46, 2.46]}, "least_and_greatest_bond_angle_deg": [81, 135]}, "at_the_core": {"ang_from_the_core's_middle": 2.0, "side": "away from the extra half-plane (stretched)", "clean_site's_Voronoi_volume_percent_over_the_crystal's": -3.4, "clean_site's_neighbours": {"As": 4}, "electron's_potential_energy_at_the_clean_site_over_the_far_atoms'_eV": 0.02, "nearest_atoms": "5 As at 2.45–2.73 Å", "ang_off_its_site": 0.31, "host_atoms_that_moved_over_0.3_bonds": 0, "Lowdin_charge_e": 0.87, "moment_added_to_the_cell_muB": 1.0, "guest's_Hirshfeld_moment_muB": 0.87, "atoms": ["Ti 0.00 0.00 0.00", "As 0.62 -1.00 2.15", "As 0.41 -1.19 -2.13", "As 0.46 2.54 0.11", "As -2.61 -0.77 -0.04", "As 2.44 -0.93 -0.78", "Al -0.05 -3.37 1.74", "Al -0.79 3.32 -1.91", "Al -0.79 3.35 2.08", "Al -0.39 0.04 -4.06", "Al -0.32 0.06 4.09", "Al -3.73 0.11 1.95", "Al -0.06 -3.55 -2.35", "Al -3.79 0.12 -1.97", "Al 2.89 3.26 0.22", "As 0.91 -4.31 -0.30"]}, "in_the_perfect_crystal": {"nearest_atoms": "4 As at 2.52 Å", "ang_off_its_site": 0.0, "host_atoms_that_moved_over_0.3_bonds": 0, "Lowdin_charge_e": 0.95, "moment_added_to_the_cell_muB": 1.0, "guest's_Hirshfeld_moment_muB": 0.91, "relaxation_volume_from_the_cell's_pressure_ang3": 5.6, "atoms": ["Ti 0.00 0.00 0.00", "As 1.20 -0.85 -2.04", "As -0.02 2.52 0.00", "As 1.20 -0.85 2.04", "As -2.38 -0.82 0.00", "Al 0.00 0.00 4.02", "Al 0.00 0.00 -4.02", "Al -2.32 -3.28 0.00", "Al 2.32 3.29 0.00", "Al 1.17 -3.30 -2.02", "Al 3.51 0.00 2.02", "Al 1.17 -3.30 2.02", "Al -1.17 3.31 2.02", "Al 3.51 0.00 -2.02", "Al -1.17 3.30 -2.02", "Al -3.51 0.00 2.02", "Al -3.51 0.00 -2.02"]}}, "run_times": ["r²SCAN relaxation of the host alone in the dipole's cell, with a search for lower electronic states, in our DFT code (576 atoms): 31 s on one H100.", "a search of a defect's sites and shapes, with the learned potential PET-MAD, 2 runs (576 atoms): 158 to 330 s each on 16 vCPUs (AMD EPYC 9755, Intel Xeon).", "r²SCAN relaxation of the defect in the dipole's cell, with a search for lower electronic states, in our DFT code, 21 runs (576 atoms): 51 to 111 s each on one H100.", "relaxations with a learned potential, and not DFT, 8 runs (576 atoms): 3 to 8 s each on one shared H100.", "r²SCAN relaxation of the host after the guest has left, in the dipole's cell, with a search for lower electronic states, in our DFT code, 7 runs (576 atoms): 29 to 49 s each on one H100.", "HSE06 single point of the defect in the dipole's cell, with a search for lower electronic states, in our DFT code, 4 runs (576 atoms): 71 to 189 s each on one H100.", "HSE06 single point of the host alone in the dipole's cell, with a search for lower electronic states, in our DFT code (576 atoms): 49 s on one H100.", "r²SCAN relaxation of carriers that the clean core traps, in the dipole's cell, with a search for lower electronic states, in our DFT code, 8 runs (576 atoms): 31 to 216 s each on one H100.", "HSE06 single point of carriers that the clean core traps, in the dipole's cell, with a search for lower electronic states, in our DFT code, 2 runs (576 atoms): 49 to 68 s each on one H100.", "dielectric-dependent r²SCAN hybrid single point of the defect in the dipole's cell, with a search for lower electronic states, in our DFT code (576 atoms): 134 s on one H100.", "dielectric-dependent r²SCAN hybrid single point of the host alone in the dipole's cell, with a search for lower electronic states, in our DFT code (576 atoms): 70 s on one H100.", "r²SCAN relaxation of the host alone in the perfect supercell, with a search for lower electronic states, in our DFT code (576 atoms): 24 s on one H100.", "r²SCAN relaxation of the defect in the perfect supercell, with a search for lower electronic states, in our DFT code, 3 runs (576 atoms): 47 to 77 s each on one H100.", "HSE06 single point of the defect in the perfect supercell, with a search for lower electronic states, in our DFT code, 3 runs (576 atoms): 61 to 315 s each on one H100.", "HSE06 single point of the host alone in the perfect supercell, with a search for lower electronic states, in our DFT code (576 atoms): 50 s on one H100.", "dielectric-dependent r²SCAN hybrid single point of the defect in the perfect supercell, with a search for lower electronic states, in our DFT code (576 atoms): 279 s on one H100.", "dielectric-dependent r²SCAN hybrid single point of the host alone in the perfect supercell, with a search for lower electronic states, in our DFT code (576 atoms): 72 s on one H100."]}